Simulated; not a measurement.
{"material": "amorphous SiO₂/largely crystalline HfO₂ with an oxide layer of 75% Nb and 25% Be", "family": "dipole layers between amorphous silica and largely crystalline hafnia", "design": {"dopant": "Nb", "codopant": "Be", "share": 25}, "added_cations_1e14_per_cm2": {"Be": 1.81, "Nb": 5.44}, "method": "Learned potentials made this structure. NEP89 quenched the two films, and PET-MAD relaxed them, and then, with every mass set to 25 u, melted the middle of the stack at 5000 K, held it at 3200 K for 4.5 ps, cooled it to 1400 K in 9 ps and then to 100 K, and relaxed it. r²SCAN at 500 eV (PAW, Γ point, dipole correction) then relaxed it for up to 12 steps, towards 0.12 eV/Å. Atoms tagged 0 stayed where the potentials put them, and those tagged 2 moved as one body. The undoped stacks' and crystalline oxides' values were calculated beforehand in the DFT code, with the same PAW files. A threshold shift is the vacuum step of a blank, which is the same stack with a layer of HfO₂, less this stack's.", "check_against_measurements": "This method missed its check: for six elements, differences between mean shifts were 0.32 V off, where 0.25 was allowed and predicting no change gives 0.44. That supports a large change's direction, and not its size. The other quantities are unchecked. No measured shift was compared for Be. No measured shift was compared for Nb.", "limits": "There is no silicon channel, gate metal or fixed charge, and the layer was put at the interface by hand. The potentials have no explicit long-range electrostatics. PET-MAD's energies favour large dipoles more than r²SCAN's do, so it probably exaggerates differences between layers. The slab's free faces can set its gap. The melt's height is fixed by an assumed volume for each oxide, which the added thickness mostly repeats.", "note": "This is one small glass. Its step scatters from glass to glass by 0.6 to 1.2 V, depending on the layer, so only the mean of many is a prediction. A state's shares are as the DFT code divides it among the atoms, and another division would give other shares.", "zero_of_the_shifts": "The blank only adds HfO₂ to HfO₂, which should shift nothing, yet its vacuum step lies 0.26 ± 0.05 V from that of the stack with no layer, for an unknown cause. So the zero of these shifts is unsure by about that much, and those from the blank were mostly more negative than the measured ones. This layer's mean shift is negative from the blank and positive from the stack with no layer, so the calculation doesn't show which way it moves a threshold.", "threshold_shift_of_all_cells_V": {"mean": -0.161, "standard_error": 0.064, "cells": 128, "mean_from_the_stack_with_no_layer": 0.104}, "r2SCAN": {"vacuum_step_hafnia_less_silica_eV": -1.453, "slab_gap_eV": 3.097, "highest_filled_state_shares": {"O": 0.96, "Si": 0.0, "Hf": 0.04, "Nb": 0.0, "Be": 0.0}, "lowest_empty_state_shares": {"O": 0.31, "Si": 0.02, "Hf": 0.03, "Nb": 0.65, "Be": 0.0}, "threshold_shift_V": -0.471, "largest_force_left_eV_per_angstrom": 0.102, "dopants": {"Be": {"effective_coordination_number": 2.94, "oxygen_bond_angstrom": 1.561, "share_of_its_oxygens_on_Si": 0.33, "share_of_its_oxygens_on_Hf": 0.17}, "Nb": {"effective_coordination_number": 4.48, "oxygen_bond_angstrom": 1.918, "share_of_its_oxygens_on_Si": 0.25, "share_of_its_oxygens_on_Hf": 0.61}}, "Si_O_Si_bridges": 44, "oxygens_on_one_Si": 8, "O_O_bonds": 0}, "structure_from_the_learned_potentials": {"cell_angstrom": [10.5, 10.5, 29.0], "elements": "O O O O O Si O Si O O O O Si O Si O Si O Si O O O O Si O Si Si Si O Si O O O Si O Si Si O Si Si O O Si O O Si O Si O O O O O O O Si Si O O O O Si O O O O O O Si O O Si O O O O Hf O Hf Hf Hf Hf O O O O O O O Hf O O O O O O Hf O Hf Hf O O O O O O Hf O O O O Hf O Hf O O O Hf O Hf O O O O Hf O O O O O Hf Hf Hf O O Hf Hf O O Hf O Hf Hf Hf O O O Nb Nb O O O Nb O O O O O O Nb Nb O Nb O O Be O O Be", "tags": "1110100010101001100111111110100100011111110100100011001110100000010000101121112222212122212111212212111121221121212122222211221222121111121121121111111111111111111111111", "positions_angstrom": [[4.85, 1.256, 10.58], [1.551, 9.566, 15.452], [2.391, 7.62, 9.678], [7.817, 4.798, 7.936], [10.349, 4.114, 12.13], [1.522, 1.25, 6.185], [5.402, 3.393, 7.679], [4.64, 0.647, 6.316], [6.637, 7.895, 11.746], [2.52, 8.545, 5.365], [4.172, 4.48, 9.782], [1.077, 5.396, 6.666], [4.681, 0.16, 9.384], [9.558, 6.74, 7.897], [8.636, 4.002, 6.78], [9.478, 0.965, 9.204], [2.148, 6.706, 10.961], [3.071, 0.876, 6.071], [10.462, 2.067, 8.539], [3.597, 6.375, 11.576], [1.13, 7.512, 11.943], [7.602, 6.654, 9.781], [6.281, 2.518, 12.422], [9.299, 4.905, 13.076], [7.297, 1.498, 14.5], [0.878, 9.096, 12.214], [6.931, 2.989, 13.834], [1.106, 8.886, 6.083], [6.01, 5.326, 11.464], [4.436, 5.568, 5.684], [0.708, 10.421, 5.622], [0.592, 2.899, 9.803], [4.964, 9.688, 5.683], [10.241, 6.297, 6.478], [1.336, 2.779, 5.58], [6.831, 9.266, 10.932], [4.421, 4.972, 11.353], [8.337, 9.432, 10.366], [5.489, 1.151, 12.072], [9.488, 0.069, 10.547], [1.516, 5.296, 10.501], [9.523, 4.953, 9.847], [2.011, 4.146, 6.212], [0.426, 9.846, 10.825], [1.316, 8.785, 7.709], [4.153, 4.334, 8.164], [4.478, 0.666, 13.219], [5.995, 3.208, 6.155], [0.04, 7.7, 5.7], [4.352, 5.691, 7.305], [9.122, 0.911, 11.905], [6.665, 10.473, 12.048], [7.597, 3.036, 6.049], [9.241, 5.176, 5.81], [3.15, 10.119, 9.376], [0.277, 4.283, 10.578], [7.164, 6.422, 11.335], [9.753, 3.099, 7.521], [8.437, 5.987, 12.233], [5.626, 4.54, 5.29], [3.855, 8.33, 7.604], [4.02, 8.399, 5.974], [4.667, 7.1, 5.238], [5.421, 1.825, 5.551], [1.115, 1.322, 7.73], [5.72, 9.469, 9.786], [2.792, 3.655, 7.565], [5.012, 0.698, 7.901], [2.661, 8.774, 8.626], [3.067, 4.83, 5.17], [4.009, 4.028, 12.578], [8.626, 5.834, 8.866], [4.03, 9.5, 18.528], [5.698, 0.377, 20.225], [2.185, 2.019, 23.828], [3.382, 4.071, 15.332], [4.011, 8.058, 19.983], [5.496, 6.01, 20.212], [7.434, 8.416, 23.402], [2.183, 5.83, 22.306], [0.434, 8.417, 23.404], [0.434, 3.166, 23.404], [7.435, 6.943, 22.014], [8.712, 8.322, 19.499], [0.434, 9.668, 21.819], [7.695, 9.122, 14.196], [0.435, 1.695, 22.014], [5.685, 7.271, 23.828], [0.435, 4.418, 21.821], [3.998, 4.751, 19.512], [9.182, 9.71, 23.775], [0.602, 9.238, 18.292], [2.158, 0.822, 20.046], [7.18, 1.51, 18.572], [9.183, 2.019, 23.827], [9.55, 8.158, 15.937], [3.935, 8.416, 23.405], [7.433, 1.694, 22.013], [5.254, 8.417, 17.146], [5.683, 5.83, 22.306], [4.924, 2.957, 19.601], [3.846, 1.714, 17.489], [0.356, 6.255, 18.249], [5.297, 4.634, 17.6], [2.184, 7.27, 23.83], [9.401, 5.976, 20.224], [5.683, 0.581, 22.303], [9.184, 7.269, 23.829], [6.844, 6.926, 17.53], [1.024, 1.152, 17.203], [3.932, 4.416, 21.822], [0.227, 7.784, 19.632], [7.434, 9.667, 21.818], [2.321, 2.6, 16.562], [3.932, 9.666, 21.82], [2.095, 8.072, 20.24], [2.182, 9.711, 23.778], [2.183, 0.581, 22.304], [0.434, 6.944, 22.015], [9.184, 0.581, 22.302], [5.684, 2.02, 23.828], [5.683, 4.462, 23.78], [8.333, 3.77, 13.718], [9.17, 0.458, 20.235], [7.434, 3.166, 23.404], [3.934, 1.694, 22.015], [9.164, 0.225, 17.736], [3.934, 6.942, 22.018], [7.432, 4.417, 21.821], [2.181, 4.461, 23.781], [7.471, 10.07, 19.478], [9.184, 5.83, 22.305], [7.404, 6.698, 19.466], [6.678, 9.877, 17.18], [6.138, 8.372, 19.499], [3.43, 5.658, 16.573], [4.007, 0.942, 19.257], [9.183, 4.459, 23.777], [2.194, 5.378, 20.247], [7.717, 1.024, 16.588], [5.684, 9.712, 23.777], [0.295, 0.928, 19.094], [0.41, 4.683, 19.618], [3.934, 3.165, 23.405], [5.905, 4.044, 14.57], [3.885, 6.84, 18.342], [10.119, 9.359, 13.224], [0.063, 9.682, 16.472], [6.857, 5.504, 16.081], [7.223, 3.073, 16.64], [2.69, 4.238, 17.994], [1.752, 6.522, 15.975], [8.623, 0.044, 13.578], [7.584, 4.585, 19.098], [9.413, 0.468, 15.303], [10.078, 5.662, 14.283], [0.632, 3.983, 16.341], [5.002, 6.689, 15.888], [7.438, 6.639, 14.818], [3.18, 10.331, 14.41], [0.059, 5.668, 16.14], [4.3, 9.39, 15.592], [6.522, 3.31, 18.421], [2.24, 9.684, 12.851], [2.581, 1.475, 14.921], [4.321, 4.018, 14.068], [8.639, 5.326, 16.632], [0.042, 2.873, 19.153], [8.316, 7.919, 14.962]]}, "structure_after_r2SCAN": {"cell_angstrom": [10.5, 10.5, 29.0], "elements": "O O O O O Si O Si O O O O Si O Si O Si O Si O O O O Si O Si Si Si O Si O O O Si O Si Si O Si Si O O Si O O Si O Si O O O O O O O Si Si O O O O Si O O O O O O Si O O Si O O O O Hf O Hf Hf Hf Hf O O O O O O O Hf O O O O O O Hf O Hf Hf O O O O O O Hf O O O O Hf O Hf O O O Hf O Hf O O O O Hf O O O O O Hf Hf Hf O O Hf Hf O O Hf O Hf Hf Hf O O O Nb Nb O O O Nb O O O O O O Nb Nb O Nb O O Be O O Be", "tags": "1110100010101001100111111110100100011111110100100011001110100000010000101121112222212122212111212212111121221121212122222211221222121111121121121111111111111111111111111", "positions_angstrom": [[4.824, 1.275, 10.53], [1.485, 9.608, 15.364], [2.414, 7.617, 9.68], [7.817, 4.798, 7.936], [10.329, 4.102, 12.114], [1.522, 1.25, 6.185], [5.402, 3.393, 7.679], [4.64, 0.647, 6.316], [6.617, 7.906, 11.713], [2.52, 8.545, 5.365], [4.153, 4.497, 9.764], [1.077, 5.396, 6.666], [4.654, 0.161, 9.365], [9.558, 6.74, 7.897], [8.636, 4.002, 6.78], [9.458, 0.959, 9.156], [2.122, 6.695, 10.946], [3.071, 0.876, 6.071], [10.462, 2.067, 8.539], [3.555, 6.361, 11.598], [1.068, 7.484, 11.9], [7.563, 6.655, 9.737], [6.269, 2.546, 12.311], [9.251, 4.92, 13.004], [7.218, 1.531, 14.394], [0.81, 9.067, 12.159], [6.869, 3.022, 13.74], [1.106, 8.886, 6.083], [5.963, 5.345, 11.451], [4.436, 5.568, 5.684], [0.708, 10.421, 5.622], [0.582, 2.883, 9.809], [4.964, 9.688, 5.683], [10.241, 6.297, 6.478], [1.336, 2.779, 5.58], [6.803, 9.271, 10.895], [4.381, 4.97, 11.327], [8.305, 9.432, 10.328], [5.466, 1.178, 12.011], [9.47, 0.058, 10.49], [1.511, 5.28, 10.472], [9.52, 4.95, 9.837], [2.011, 4.146, 6.212], [0.394, 9.815, 10.759], [1.316, 8.785, 7.709], [4.153, 4.334, 8.164], [4.452, 0.702, 13.155], [5.995, 3.208, 6.155], [0.04, 7.7, 5.7], [4.352, 5.691, 7.305], [9.113, 0.924, 11.832], [6.641, 10.497, 11.989], [7.597, 3.036, 6.049], [9.241, 5.176, 5.81], [3.123, 10.13, 9.362], [0.268, 4.274, 10.566], [7.119, 6.431, 11.286], [9.753, 3.099, 7.521], [8.407, 5.984, 12.139], [5.626, 4.54, 5.29], [3.855, 8.33, 7.604], [4.02, 8.399, 5.974], [4.667, 7.1, 5.238], [5.421, 1.825, 5.551], [1.115, 1.322, 7.73], [5.677, 9.458, 9.766], [2.792, 3.655, 7.565], [5.012, 0.698, 7.901], [2.661, 8.774, 8.626], [3.067, 4.83, 5.17], [3.949, 3.966, 12.485], [8.626, 5.834, 8.866], [3.831, 9.523, 18.384], [5.499, 0.388, 20.049], [1.968, 2.008, 23.652], [3.27, 4.086, 15.184], [3.784, 8.077, 19.819], [5.307, 6.013, 20.049], [7.218, 8.406, 23.225], [1.966, 5.819, 22.13], [0.217, 8.407, 23.228], [0.218, 3.155, 23.227], [7.218, 6.932, 21.837], [8.504, 8.351, 19.348], [0.217, 9.657, 21.643], [7.609, 9.177, 14.153], [0.218, 1.684, 21.837], [5.468, 7.26, 23.651], [0.218, 4.407, 21.645], [3.809, 4.764, 19.351], [8.965, 9.7, 23.598], [0.433, 9.263, 18.169], [1.976, 0.851, 19.895], [7.015, 1.535, 18.416], [8.966, 2.008, 23.651], [9.459, 8.181, 15.816], [3.718, 8.405, 23.228], [7.216, 1.683, 21.837], [5.133, 8.44, 17.049], [5.467, 5.819, 22.129], [4.744, 2.978, 19.423], [3.72, 1.741, 17.321], [0.177, 6.286, 18.098], [5.146, 4.655, 17.417], [1.967, 7.259, 23.653], [9.191, 5.996, 20.057], [5.466, 0.57, 22.127], [8.967, 7.258, 23.653], [6.72, 6.955, 17.385], [0.908, 1.181, 17.088], [3.715, 4.405, 21.646], [0.015, 7.812, 19.48], [7.217, 9.656, 21.641], [2.184, 2.62, 16.405], [3.715, 9.655, 21.644], [1.882, 8.076, 20.1], [1.965, 9.7, 23.601], [1.966, 0.57, 22.128], [0.218, 6.933, 21.838], [8.967, 0.571, 22.126], [5.467, 2.01, 23.652], [5.466, 4.451, 23.603], [8.265, 3.813, 13.662], [8.965, 0.477, 20.066], [7.217, 3.155, 23.228], [3.717, 1.683, 21.838], [9.053, 0.278, 17.581], [3.717, 6.932, 21.841], [7.215, 4.406, 21.644], [1.964, 4.45, 23.604], [7.273, 10.083, 19.305], [8.967, 5.82, 22.128], [7.212, 6.705, 19.324], [6.567, 9.892, 17.087], [5.925, 8.382, 19.297], [3.32, 5.674, 16.409], [3.818, 0.962, 19.087], [8.967, 4.449, 23.601], [1.988, 5.37, 20.072], [7.601, 1.052, 16.461], [5.468, 9.701, 23.6], [0.112, 0.962, 18.959], [0.198, 4.705, 19.455], [3.717, 3.155, 23.229], [5.806, 4.052, 14.451], [3.711, 6.844, 18.193], [10.028, 9.326, 13.137], [-0.027, 9.718, 16.338], [6.743, 5.555, 15.923], [7.085, 3.092, 16.491], [2.557, 4.254, 17.818], [1.638, 6.564, 15.858], [8.563, 0.063, 13.486], [7.407, 4.618, 18.917], [9.358, 0.533, 15.177], [10.004, 5.737, 14.172], [0.506, 4.021, 16.195], [4.892, 6.716, 15.749], [7.33, 6.685, 14.657], [3.112, 10.363, 14.303], [-0.049, 5.719, 16.027], [4.213, 9.443, 15.5], [6.347, 3.333, 18.245], [2.183, 9.654, 12.777], [2.464, 1.499, 14.764], [4.235, 3.989, 13.971], [8.516, 5.37, 16.492], [-0.151, 2.898, 18.993], [8.236, 7.944, 14.848]]}, "run_times": ["melt and quench of 2 cells with the learned potential PET-MAD, 64 runs (169 atoms): 3,645 to 6,798 s each on 4 vCPUs (AMD EPYC).", "r²SCAN relaxation, 128 runs (169 atoms): 113 to 1,267 s each on 16 vCPUs (AMD EPYC, Intel Xeon).", "HSE06 single point, 4 runs (169 atoms): 490 to 841 s each on 16 vCPUs (AMD EPYC, Intel Xeon)."]}